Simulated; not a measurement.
{"formula": "Ba2ZnBiSb", "space_group": "Cmc2_1", "property": "Bader charges", "method": {"name": "r²SCAN+rVV10, with Bader's analysis of the density", "program": "our DFT code", "known_error": "In our tests on over 100 crystals, our DFT code's and VASP's mean charges of an element differed by 0.01 e in the median, and by about 0.3 e at most, in perchlorates, where our DFT code's match a calculation with all the electrons."}, "notes": ["Sites are numbered by element in the order of the structure's list, and are given only where an element's atoms differ by 0.05 e or more.", "A Bader charge is not an oxidation state: in a salt it's usually smaller, and in an alloy it also counts how the atoms share the space.", "Our own script averages the atoms' charges, and gives any maximum of the density on a bond between two like atoms of a non-metal or metalloid to those atoms.", "The values leave out spin–orbit coupling.", "The remaining notes are on the crystal's structure and ground state.", "The ground state's two gaps alone don't show whether spin–orbit coupling has inverted the bands.", "Without spin–orbit coupling, the gap in r²SCAN+rVV10 of a compound of Pb, Bi or Po can be far wider than the real one, as it is in PbTe and Bi₂Te₃.", "With spin–orbit coupling a gap in r²SCAN+rVV10 is usually too narrow, unless the bands are inverted, so it needn't be nearer the real one than the gap without."], "values": {"mean_charges_e": {"Ba": 1.27, "Zn": 0.14, "Bi": -1.3, "Sb": -1.38}, "charges_of_unlike_sites_e": {"Ba1": 1.24, "Ba2": 1.3}, "mean_basin_volumes_Å3": {"Ba": 30.8, "Zn": 21.3, "Bi": 54.3, "Sb": 46.7}}, "structure": {"cell": {"a": 4.851, "b": 18.226, "c": 8.313}, "sites": [["Ba", "4a", 0, 0.0302, 0], ["Ba", "4a", 0, 0.2066, 0.307], ["Zn", "4a", 0, 0.4148, 0.1421], ["Bi", "4a", 0, 0.1629, 0.7134], ["Sb", "4a", 0, 0.4379, 0.7938]], "relaxed_in": "r²SCAN+rVV10", "starting_structure": "a calculated one from the Open Quantum Materials Database"}, "ground_state": {"method": "r²SCAN+rVV10", "program": "our DFT code", "energy_above_hull_meV_per_atom": 60, "magnetic_order": "none"}, "run_times": {"this_property": ["Our DFT code, r²SCAN+rVV10 single point with Bader charges (10 atoms, 144 k-points): 50 s on 4 vCPUs (AMD EPYC)."]}}